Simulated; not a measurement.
{"fragment": "CHCHNH2", "formula": "C2H4N", "face": "Ni₂Al₃(10-11)", "about": "Part of a network of reactions for the thermal atomic layer deposition of Ni2Al3 on itself. The slab was cut from the crystal at rev-vdW-DF2's lattice (a = 4.023, c = 4.895 Å), and is 8.5 Å thick, with its lowest 56% of atoms held and Al outermost. In rev-vdW-DF2 it had the lowest surface energy of 27 endings of 9 low-index faces that aren't polar, each in its smallest cell, at chemical potentials midway between those of the film's equilibria with its two neighbouring solids. In rev-vdW-DF2's tests of this slab with Cl, CO and an adatom, a finer k-mesh than the energies' moved an energy of adsorption by up to 0.01 eV (0.9%), a wider cell (where the site was the same) by 0.01 eV (0.9%), and more held layers by 0.04 eV (2.9%), where the percentages are of those energies' mean size.", "method": "Plane-wave PAW DFT. rev-vdW-DF2 made the structures and vibrations, from starts that learned potentials proposed, and r²SCAN+rVV10, optB88-vdW and RPBE are single points on those structures. optB88-vdW is close kin to rev-vdW-DF2, so their agreement shows little, and RPBE has no dispersion, so it binds large fragments too weakly. A star marks what is adsorbed. Each fragment is alone in its cell on a clean face, where a film that grows is crowded and rough. Energies are electronic, with no zero-point energy unless they say so. The slab is Al60Ni30, with its lowest 50 atoms held, in a cell of 1.21 nm² by 25 Å, with a dipole correction. Its k-mesh is 2×2 shifted for structures and 3×3 for energies, which are extrapolated from a Gaussian smearing of 0.2 eV. Each energy had a search for lower electronic states. rev-vdW-DF2's also tested for a magnet, and the other methods have spin only where it found one. Free molecules and solids were relaxed in rev-vdW-DF2 too, in cells and meshes of their own, and each method has one cutoff for them and the slab. Atoms count as bonded within 1.22 times the sum of their covalent radii plus 0.1 Å, and hollows of different stacking aren't told apart. Wavenumbers are with the slab held still, so by the reduced mass the stretch of a bond to one of its atoms is too low, by up to about half where that atom is much the lighter.", "search": "The learned potential PET-MAD relaxed 112 starts, which were made by docking it at random sites. It then tried 64 changes to the lowest. Another learned potential relaxed 144 more starts. DFT relaxed 2 of the proposed structures.", "known_errors": ["Against 9 binding energies of H, O and small molecules on Ru, Rh and Ir, derived from measurements, the mean absolute error was 0.33 eV (29% of the mean size) in rev-vdW-DF2, 0.49 (43%) in r²SCAN+rVV10, 0.33 (29%) in optB88-vdW and 0.29 (25%) in RPBE. In rev-vdW-DF2, all of them were too strong. RPBE's error is mostly that of NH₃ and two alkanes, which it binds too weakly or not at all. In rev-vdW-DF2, 7 differences between them of over 0.2 eV (0.61 on average) were 25% off, and 100% had the right sign. So rev-vdW-DF2 missed our pass mark (0.2 eV and 25%, with differences under 50% off and 85% right in sign). Trends between faces are barely tested. No measured case had a halogen, a precursor or a large ligand, or was on Mo or a compound.", "A random 75 early fragments were searched again, about three times as hard and from another seed. In rev-vdW-DF2 that found a state over 0.1 eV lower (3% of a mean formation energy) in 6 of them, by at most 0.8 eV. The larger ones among them had had about 50 to 65 starts on PET-MAD, where later ones have 112."], "formation_energy_eV": {"reaction": "2 CH4(g) + NH3(g) → CHCHNH2* + 3.5 H2(g)", "rev-vdW-DF2": 1.1, "r²SCAN+rVV10": 1.23, "optB88-vdW": 1.01, "RPBE": 2.15, "range": "1.14 eV, 83% of their mean size (0.22 eV without RPBE)", "signs": "agree"}, "in_rev-vdW-DF2": {"bonded": "C to 2 Al; C to 1 Al; N to 1 Al", "bonds_to_the_slab_Å": {"C1–Al(s)": [1.97, 2.06], "C3–Al(s)": [2.08], "N5–Al(s)": [1.99]}, "own_bonds_Å": {"C1–H2": 1.11, "C1–C3": 1.51, "C3–H4": 1.1, "C3–N5": 1.53, "N5–H6": 1.03, "N5–H7": 1.03}, "bader_charge_e": -2.2, "bader_charges_e": {"C1": -1.33, "H2": -0.02, "C3": -0.35, "H4": -0.01, "N5": -1.21, "H6": 0.36, "H7": 0.36}, "work_function_eV": {"clean": 3.87, "with_it": 3.43}, "largest_move_of_a_slab_atom_Å": 0.4, "poses_and_their_eV_above_it_on_the_structures_mesh": [["C to 2 Al; C to 1 Al; N to 1 Al", 0.0], ["C to 2 Al; C to 1 Al; N to 1 Al", 0.04]], "structure_Å": "C1 0.00 0.00 1.42; H2 0.34 -0.58 2.30; C3 -0.65 1.33 1.75; H4 -1.28 1.27 2.66; N5 0.43 2.38 2.00; H6 1.13 2.04 2.68; H7 0.03 3.25 2.37; Al(s) 1.52 -0.19 0.05; Al(s) -1.09 -0.98 0.10; Al(s) -1.79 1.85 0.10; Al(s) 1.00 2.62 0.11"}, "run_times": ["a search for a fragment's poses with the learned potential PET-MAD (97 atoms): 374 s on 16 vCPUs (Intel Xeon).", "relaxations with a learned potential, and not DFT (97 atoms): 20 s on one shared H100.", "rev-vdW-DF2 relaxation of a slab, 3 runs (90 to 97 atoms): 31 to 65 s each on 16 vCPUs (AMD EPYC).", "rev-vdW-DF2 single point on a slab, with a search for lower electronic states, 3 runs (90 to 97 atoms): 43 to 650 s each on 16 vCPUs (AMD EPYC, Intel Xeon).", "r²SCAN+rVV10 single point on a slab, with a search for lower electronic states, 2 runs (90 to 97 atoms): 135 to 144 s each on 16 vCPUs (AMD EPYC).", "optB88-vdW single point on a slab, with a search for lower electronic states, 2 runs (90 to 97 atoms): 32 to 51 s each on 16 vCPUs (AMD EPYC).", "RPBE single point on a slab, with a search for lower electronic states, 2 runs (90 to 97 atoms): 42 to 50 s each on 16 vCPUs (AMD EPYC).", "rev-vdW-DF2 force constants of an adsorbate by finite differences in the DFT code, 2 runs (97 atoms): 308 to 472 s each on 16 vCPUs (AMD EPYC, Intel Xeon)."]}